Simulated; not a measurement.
{"material": "amorphous Y₀.₆Lu₀.₄O₁.₅ on GaP", "family": "amorphous insulators on silicon, germanium and other cubic channels", "design": {"channel": "GaP", "host": "Y", "guest": "Lu", "share": 0.4, "nitrogen": 0}, "what": "one periodic stack of amorphous Y₀.₆Lu₀.₄O₁.₅ and GaP(001), with two interfaces", "formula": "Ga48Lu18Y28O81P40", "method": "A stack is periodic, with two abrupt interfaces on GaP(001), and has no native oxide, interlayer, hydrogen or fixed charge. Both of the channel's faces end in Ga. The insulator has just enough extra anions to take the electrons of the faces' cut bonds. The insulator was melted and quenched between the faces by the learned potential PET-MAD, with every mass set to 25 u, under restraints that keep the channel whole, its back bonds free of anions, the anions apart and the film unpolarised. Then r²SCAN relaxed it for up to about eight steps at one k-point, with the channel's inner planes held, and lined up the two sides by the potentials at their atoms. The insulator's edges are medians over 6 cells of the glass alone, which PET-MAD quenched and r²SCAN relaxed. They are from PBE0 with 1/ε∞ of exact exchange, in one snapshot of PET-MAD's zero-point and 300 K vibrations. The channel's edges are HSE06's at r²SCAN's lattice, with the valence edge raised as spin–orbit coupling raises r²SCAN's. The code is our DFT code, but for the channel's lattice and spin–orbit shift and the glass's ε∞, which are VASP's.", "check_against_measurements": {"summary": "This method failed its check, against internal photoemission from one group on 12 channels and photoemission from seven groups on silicon. Between channels, a change in the insulator's conduction edge over the channel's valence edge was 0.68 eV off (root mean square), where 0.5 was allowed and predicting no change gives 0.70. A change of insulator was 0.69 eV off for electrons, against 0.64, and 0.87 for holes, against 0.92. Without silica, both were about twice as far off as predicting no change. Against internal photoemission, the conduction edges of insulators other than silica lay 0.5 eV too low on silicon, on average, and 0.5 eV too high on germanium. Barriers for holes were 0.7 eV too high on average, and Al₂O₃'s and HfO₂'s on silicon 0.9 to 2.3 eV too high. Nine of the alloy channels weren't compared, SiGe among them. The channel's gap, which the barrier for electrons subtracts, is unchecked, as are the density, the permittivity and the bonds.", "properties": {}}, "caveats": ["The potential feels no long-range field, and it sets where the ions near the interface end up, and so the interface's dipole. Melting eight pairs again in r²SCAN moved their mean barriers by up to 0.7 eV, and the standard errors leave that out.", "A stack has a gap if r²SCAN gives it over 0.3 eV at its one k-point. The others are averaged in, and the mean is unsound if they are the majority.", "By our own rule, a cell is partly crystallised if its cations' strongest Bragg peak is over half a perfect crystal's. Glassy ones have 0.15 to 0.4 of it, and some lie between.", "The hybrid's gaps of these glasses can miss those of real films by about 2 eV either way. Silica's is 9.9 eV against a measured 8.9 (Afanas'ev and Stesmans, 2000)."], "this_stack": {"electron_barrier_ev": 0.987, "hole_barrier_ev": 2.203, "r2scan_gap_at_one_k_point_ev": 2.32}, "mean_of_all_stacks": {"electron_barrier_ev": 1.122, "hole_barrier_ev": 2.069, "percent_with_a_gap": 100.0}, "partly_crystallised": false, "strongest_bragg_peak_of_the_cations": 0.27, "mean_atom_of_the_channel_faces": {"bonds_to_insulator_anions": 2.0, "bonds_to_insulator_cations": 0.0, "bonds_along_the_face": 0.0, "share_with_under_four_bonds": 0.062}, "largest_force_left_ev_angstrom": 0.038, "quench_ps": 14.1, "structure_from_learned_potential": {"lattice_angstrom": [[10.9, 0.0, 0.0], [0.0, 10.9, 0.0], [0.0, 0.0, 30.767]], "sites_fractional": [["Ga", 0.0535, 0.0254, 0.4462], ["Ga", 0.3067, 0.1963, 0.4632], ["Ga", 0.0048, 0.5079, 0.4335], ["Ga", 0.2719, 0.7833, 0.4457], ["Ga", 0.5085, 0.9706, 0.4444], ["Ga", 0.7734, 0.2816, 0.4423], ["Ga", 0.5072, 0.5326, 0.4391], ["Ga", 0.7412, 0.7338, 0.4403], ["P", 0.1484, 0.3718, 0.4037], ["P", 0.3943, 0.117, 0.401], ["P", 0.1369, 0.8846, 0.3986], ["P", 0.3696, 0.6395, 0.3977], ["P", 0.6254, 0.3833, 0.3999], ["P", 0.8838, 0.1236, 0.4048], ["P", 0.6336, 0.8692, 0.3959], ["P", 0.8792, 0.6342, 0.3951], ["Ga", 0.0113, 0.258, 0.3579], ["Ga", 0.2589, 0.0075, 0.3538], ["Ga", 0.0061, 0.7586, 0.3534], ["Ga", 0.2506, 0.5002, 0.3554], ["Ga", 0.5042, 0.2543, 0.3555], ["Ga", 0.7572, 0.004, 0.3554], ["Ga", 0.5013, 0.7526, 0.3527], ["Ga", 0.7526, 0.5025, 0.3535], ["P", 0.125, 0.125, 0.31], ["P", 0.375, 0.375, 0.31], ["P", 0.125, 0.625, 0.31], ["P", 0.375, 0.875, 0.31], ["P", 0.625, 0.125, 0.31], ["P", 0.875, 0.375, 0.31], ["P", 0.625, 0.625, 0.31], ["P", 0.875, 0.875, 0.31], ["Ga", 0.0, 0.0, 0.2657], ["Ga", 0.25, 0.25, 0.2657], ["Ga", 0.0, 0.5, 0.2657], ["Ga", 0.25, 0.75, 0.2657], ["Ga", 0.5, 0.0, 0.2657], ["Ga", 0.75, 0.25, 0.2657], ["Ga", 0.5, 0.5, 0.2657], ["Ga", 0.75, 0.75, 0.2657], ["P", 0.125, 0.375, 0.2214], ["P", 0.375, 0.125, 0.2214], ["P", 0.125, 0.875, 0.2214], ["P", 0.375, 0.625, 0.2214], ["P", 0.625, 0.375, 0.2214], ["P", 0.875, 0.125, 0.2214], ["P", 0.625, 0.875, 0.2214], ["P", 0.875, 0.625, 0.2214], ["Ga", 0.0, 0.25, 0.1771], ["Ga", 0.25, 0.0, 0.1771], ["Ga", 0.0, 0.75, 0.1771], ["Ga", 0.25, 0.5, 0.1771], ["Ga", 0.5, 0.25, 0.1771], ["Ga", 0.75, 0.0, 0.1771], ["Ga", 0.5, 0.75, 0.1771], ["Ga", 0.75, 0.5, 0.1771], ["P", 0.125, 0.125, 0.1329], ["P", 0.375, 0.375, 0.1329], ["P", 0.125, 0.625, 0.1329], ["P", 0.375, 0.875, 0.1329], ["P", 0.625, 0.125, 0.1329], ["P", 0.875, 0.375, 0.1329], ["P", 0.625, 0.625, 0.1329], ["P", 0.875, 0.875, 0.1329], ["Ga", 0.9918, 0.0042, 0.0888], ["Ga", 0.2469, 0.2539, 0.0891], ["Ga", 0.0007, 0.4999, 0.0879], ["Ga", 0.2492, 0.7494, 0.0887], ["Ga", 0.5007, 0.9988, 0.0877], ["Ga", 0.7491, 0.2492, 0.085], ["Ga", 0.5071, 0.4959, 0.0869], ["Ga", 0.7467, 0.7519, 0.0887], ["P", 0.1269, 0.3786, 0.0411], ["P", 0.37, 0.126, 0.0461], ["P", 0.1186, 0.8764, 0.0472], ["P", 0.3751, 0.6225, 0.0438], ["P", 0.6339, 0.3799, 0.0379], ["P", 0.8634, 0.1119, 0.0391], ["P", 0.619, 0.8691, 0.0407], ["P", 0.8749, 0.6292, 0.0454], ["Ga", 0.0057, 0.233, 0.0022], ["Ga", 0.222, 0.0184, 0.0061], ["Ga", 0.9873, 0.7669, 0.0019], ["Ga", 0.2843, 0.4821, 0.9975], ["Ga", 0.4834, 0.2585, 0.0022], ["Ga", 0.7576, 0.9565, 0.9901], ["Ga", 0.505, 0.7283, 0.9967], ["Ga", 0.7481, 0.5372, 0.9928], ["O", 0.3691, 0.6105, 0.5646], ["O", 0.5432, 0.8379, 0.5646], ["O", 0.3826, 0.3656, 0.9706], ["O", 0.1371, 0.133, 0.8084], ["O", 0.3134, 0.6676, 0.8578], ["Lu", 0.5016, 0.0615, 0.5491], ["O", 0.9397, 0.7317, 0.6549], ["O", 0.9547, 0.5944, 0.7771], ["O", 0.9366, 0.3867, 0.5718], ["O", 0.6726, 0.967, 0.9387], ["O", 0.0869, 0.8269, 0.8733], ["Lu", 0.7784, 0.9964, 0.7244], ["O", 0.606, 0.0141, 0.49], ["O", 0.3364, 0.1927, 0.8996], ["Lu", 0.8115, 0.2263, 0.5724], ["O", 0.1516, 0.9365, 0.684], ["Y", 0.6535, 0.6858, 0.5372], ["Lu", 0.4741, 0.0338, 0.7349], ["Y", 0.9132, 0.5583, 0.6117], ["O", 0.0638, 0.7009, 0.9538], ["Lu", 0.2572, 0.5355, 0.5167], ["O", 0.2075, 0.7339, 0.4997], ["O", 0.3052, 0.3442, 0.83], ["O", 0.0052, 0.5799, 0.8728], ["O", 0.2658, 0.9425, 0.9543], ["O", 0.3142, 0.9557, 0.8722], ["O", 0.0794, 0.6272, 0.5823], ["O", 0.746, 0.3617, 0.7495], ["Lu", 0.5448, 0.2563, 0.8999], ["Y", 0.9915, 0.9631, 0.824], ["O", 0.4301, 0.869, 0.6988], ["O", 0.612, 0.504, 0.5645], ["Y", 0.0183, 0.3398, 0.5085], ["Y", 0.0321, 0.4958, 0.9374], ["O", 0.5322, 0.0823, 0.8647], ["Y", 0.4686, 0.5095, 0.6208], ["Y", 0.1452, 0.1078, 0.7342], ["O", 0.2364, 0.5406, 0.9423], ["O", 0.2847, 0.4417, 0.6456], ["Lu", 0.6201, 0.1742, 0.6436], ["O", 0.0455, 0.883, 0.5817], ["O", 0.1918, 0.3696, 0.5411], ["O", 0.1003, 0.308, 0.736], ["Y", 0.1031, 0.3404, 0.8102], ["Y", 0.4622, 0.9781, 0.9257], ["O", 0.8762, 0.8522, 0.9681], ["O", 0.9336, 0.3221, 0.9588], ["O", 0.1044, 0.3401, 0.8891], ["O", 0.939, 0.1067, 0.7212], ["Y", 0.7168, 0.2158, 0.8013], ["Y", 0.5215, 0.6909, 0.7295], ["Y", 0.8055, 0.5096, 0.8067], ["Lu", 0.9013, 0.7293, 0.9036], ["Lu", 0.2974, 0.3854, 0.9008], ["O", 0.1528, 0.1398, 0.4777], ["Y", 0.2077, 0.4762, 0.7104], ["O", 0.4389, 0.7691, 0.942], ["O", 0.3248, 0.9844, 0.7768], ["O", 0.6128, 0.6193, 0.9701], ["Lu", 0.1361, 0.7607, 0.6332], ["O", 0.4844, 0.0438, 0.6227], ["O", 0.0498, 0.5539, 0.49], ["Lu", 0.7169, 0.004, 0.8746], ["O", 0.8418, 0.5597, 0.9439], ["O", 0.3624, 0.7094, 0.7731], ["O", 0.0098, 0.4405, 0.6629], ["Lu", 0.0053, 0.7398, 0.5248], ["O", 0.6262, 0.6284, 0.467], ["O", 0.0908, 0.8317, 0.7753], ["O", 0.1917, 0.5147, 0.786], ["O", 0.8023, 0.795, 0.4919], ["Lu", 0.7105, 0.7854, 0.8084], ["Y", 0.5613, 0.35, 0.5204], ["Y", 0.1125, 0.6705, 0.8229], ["O", 0.7296, 0.2515, 0.4992], ["O", 0.9506, 0.1589, 0.5286], ["Y", 0.5487, 0.3411, 0.7271], ["O", 0.4207, 0.2065, 0.5057], ["Y", 0.9128, 0.259, 0.8923], ["O", 0.3151, 0.8312, 0.619], ["O", 0.6372, 0.1376, 0.7142], ["O", 0.6444, 0.6144, 0.7779], ["Y", 0.3536, 0.1426, 0.8269], ["O", 0.419, 0.4653, 0.4839], ["O", 0.7091, 0.9263, 0.6612], ["O", 0.8108, 0.2303, 0.6419], ["O", 0.5454, 0.6589, 0.6582], ["O", 0.1671, 0.6739, 0.6985], ["O", 0.5694, 0.878, 0.7712], ["Y", 0.9026, 0.2991, 0.7015], ["O", 0.9727, 0.0767, 0.8842], ["Y", 0.8508, 0.8789, 0.6125], ["O", 0.8412, 0.8597, 0.8557], ["Y", 0.9722, 0.726, 0.7261], ["O", 0.7422, 0.6317, 0.8607], ["Lu", 0.1115, 0.0511, 0.5483], ["O", 0.722, 0.2183, 0.8754], ["O", 0.4908, 0.4511, 0.8805], ["Y", 0.2844, 0.0359, 0.6377], ["Y", 0.4104, 0.8445, 0.824], ["O", 0.3058, 0.0094, 0.5557], ["O", 0.8261, 0.8287, 0.7524], ["O", 0.4166, 0.4875, 0.738], ["O", 0.3931, 0.8742, 0.4726], ["Lu", 0.2537, 0.8288, 0.7311], ["Lu", 0.3749, 0.5209, 0.8069], ["O", 0.3271, 0.134, 0.7009], ["Y", 0.806, 0.0098, 0.5012], ["O", 0.8967, 0.3887, 0.4539], ["Lu", 0.5252, 0.8497, 0.6373], ["O", 0.5777, 0.8274, 0.8636], ["O", 0.79, 0.0406, 0.8018], ["Y", 0.3459, 0.809, 0.5486], ["O", 0.5098, 0.2097, 0.7835], ["O", 0.8948, 0.3298, 0.8236], ["O", 0.009, 0.9345, 0.4949], ["O", 0.6049, 0.221, 0.5738], ["O", 0.1417, 0.1569, 0.6085], ["O", 0.8276, 0.7103, 0.5723], ["Lu", 0.2354, 0.7544, 0.9191], ["O", 0.1212, 0.1296, 0.9759], ["Y", 0.1675, 0.0706, 0.9082], ["Y", 0.5714, 0.6369, 0.8991], ["Y", 0.1372, 0.3553, 0.6092], ["O", 0.7777, 0.0219, 0.5689], ["O", 0.5376, 0.162, 0.9577], ["O", 0.549, 0.3481, 0.6584]]}, "structure_after_r2scan": {"lattice_angstrom": [[10.9, 0.0, 0.0], [0.0, 10.9, 0.0], [0.0, 0.0, 30.767]], "sites_fractional": [["Ga", 0.0458, 0.022, 0.4469], ["Ga", 0.2996, 0.191, 0.4651], ["Ga", 0.9993, 0.5025, 0.4345], ["Ga", 0.2674, 0.7798, 0.4463], ["Ga", 0.5044, 0.966, 0.4453], ["Ga", 0.7681, 0.2776, 0.4432], ["Ga", 0.5024, 0.5273, 0.4392], ["Ga", 0.7374, 0.7261, 0.4417], ["P", 0.1452, 0.3699, 0.4039], ["P", 0.3907, 0.1144, 0.4023], ["P", 0.1339, 0.8829, 0.399], ["P", 0.3668, 0.6373, 0.3978], ["P", 0.6228, 0.3808, 0.3998], ["P", 0.8804, 0.122, 0.4049], ["P", 0.632, 0.8655, 0.397], ["P", 0.8771, 0.6314, 0.3955], ["Ga", 0.0084, 0.2559, 0.3582], ["Ga", 0.2571, 0.0054, 0.3544], ["Ga", 0.0045, 0.7569, 0.3538], ["Ga", 0.2482, 0.4979, 0.3555], ["Ga", 0.5015, 0.2512, 0.3558], ["Ga", 0.755, 0.0014, 0.3559], ["Ga", 0.4996, 0.7508, 0.3531], ["Ga", 0.7506, 0.5003, 0.3536], ["P", 0.125, 0.125, 0.31], ["P", 0.375, 0.375, 0.31], ["P", 0.125, 0.625, 0.31], ["P", 0.375, 0.875, 0.31], ["P", 0.625, 0.125, 0.31], ["P", 0.875, 0.375, 0.31], ["P", 0.625, 0.625, 0.31], ["P", 0.875, 0.875, 0.31], ["Ga", 0.0, 0.0, 0.2657], ["Ga", 0.25, 0.25, 0.2657], ["Ga", 0.0, 0.5, 0.2657], ["Ga", 0.25, 0.75, 0.2657], ["Ga", 0.5, 0.0, 0.2657], ["Ga", 0.75, 0.25, 0.2657], ["Ga", 0.5, 0.5, 0.2657], ["Ga", 0.75, 0.75, 0.2657], ["P", 0.125, 0.375, 0.2214], ["P", 0.375, 0.125, 0.2214], ["P", 0.125, 0.875, 0.2214], ["P", 0.375, 0.625, 0.2214], ["P", 0.625, 0.375, 0.2214], ["P", 0.875, 0.125, 0.2214], ["P", 0.625, 0.875, 0.2214], ["P", 0.875, 0.625, 0.2214], ["Ga", 0.0, 0.25, 0.1771], ["Ga", 0.25, 0.0, 0.1771], ["Ga", 0.0, 0.75, 0.1771], ["Ga", 0.25, 0.5, 0.1771], ["Ga", 0.5, 0.25, 0.1771], ["Ga", 0.75, 0.0, 0.1771], ["Ga", 0.5, 0.75, 0.1771], ["Ga", 0.75, 0.5, 0.1771], ["P", 0.125, 0.125, 0.1329], ["P", 0.375, 0.375, 0.1329], ["P", 0.125, 0.625, 0.1329], ["P", 0.375, 0.875, 0.1329], ["P", 0.625, 0.125, 0.1329], ["P", 0.875, 0.375, 0.1329], ["P", 0.625, 0.625, 0.1329], ["P", 0.875, 0.875, 0.1329], ["Ga", 0.9915, 0.0047, 0.0886], ["Ga", 0.2469, 0.2526, 0.0892], ["Ga", 0.0014, 0.4983, 0.0877], ["Ga", 0.2486, 0.7499, 0.0888], ["Ga", 0.4985, 0.9994, 0.0876], ["Ga", 0.749, 0.2491, 0.0849], ["Ga", 0.5062, 0.4961, 0.087], ["Ga", 0.7462, 0.7517, 0.0888], ["P", 0.1272, 0.3742, 0.041], ["P", 0.3643, 0.1223, 0.0454], ["P", 0.1199, 0.8785, 0.0473], ["P", 0.372, 0.62, 0.0444], ["P", 0.6316, 0.3788, 0.038], ["P", 0.8612, 0.111, 0.039], ["P", 0.615, 0.8668, 0.0414], ["P", 0.8733, 0.6275, 0.0459], ["Ga", 0.0044, 0.2307, 0.001], ["Ga", 0.2156, 0.0194, 0.0021], ["Ga", 0.9845, 0.7694, 0.004], ["Ga", 0.2847, 0.4771, 0.9974], ["Ga", 0.4808, 0.2539, 0.0031], ["Ga", 0.7505, 0.955, 0.9909], ["Ga", 0.5004, 0.7261, 0.9972], ["Ga", 0.7441, 0.5377, 0.993], ["O", 0.3599, 0.603, 0.5636], ["O", 0.5348, 0.8306, 0.5659], ["O", 0.3851, 0.363, 0.9696], ["O", 0.1198, 0.1275, 0.8117], ["O", 0.2962, 0.6703, 0.8573], ["Lu", 0.4949, 0.0556, 0.55], ["O", 0.9293, 0.7247, 0.6563], ["O", 0.9448, 0.6018, 0.7775], ["O", 0.9291, 0.3791, 0.573], ["O", 0.6661, 0.9558, 0.939], ["O", 0.0817, 0.8487, 0.8765], ["Lu", 0.7572, 0.9957, 0.7283], ["O", 0.6012, 0.0079, 0.4914], ["O", 0.3279, 0.1904, 0.8997], ["Lu", 0.8016, 0.2207, 0.5729], ["O", 0.1378, 0.9318, 0.6837], ["Y", 0.6465, 0.6793, 0.5384], ["Lu", 0.4582, 0.0357, 0.7336], ["Y", 0.9016, 0.5511, 0.6129], ["O", 0.0599, 0.7043, 0.9558], ["Lu", 0.2486, 0.5292, 0.5153], ["O", 0.1999, 0.7292, 0.4998], ["O", 0.29, 0.3409, 0.8298], ["O", 0.0023, 0.5979, 0.8757], ["O", 0.2592, 0.9376, 0.9517], ["O", 0.3132, 0.9617, 0.8694], ["O", 0.0678, 0.6185, 0.5836], ["O", 0.7318, 0.3605, 0.752], ["Lu", 0.5318, 0.2601, 0.9043], ["Y", 0.9641, 0.9672, 0.8174], ["O", 0.4178, 0.8677, 0.6984], ["O", 0.6045, 0.4989, 0.5656], ["Y", 0.0107, 0.3306, 0.5094], ["Y", 0.0264, 0.5031, 0.9387], ["O", 0.5376, 0.0923, 0.8654], ["Y", 0.455, 0.5076, 0.6209], ["Y", 0.1352, 0.1014, 0.7355], ["O", 0.2326, 0.5386, 0.9434], ["O", 0.2707, 0.4426, 0.6467], ["Lu", 0.6055, 0.1782, 0.6437], ["O", 0.037, 0.8757, 0.5824], ["O", 0.1837, 0.365, 0.5417], ["O", 0.0879, 0.3018, 0.7372], ["Y", 0.0895, 0.3376, 0.8106], ["Y", 0.458, 0.9743, 0.9225], ["O", 0.8729, 0.8538, 0.9701], ["O", 0.9301, 0.3301, 0.9611], ["O", 0.0916, 0.3543, 0.8883], ["O", 0.9244, 0.0994, 0.725], ["Y", 0.6924, 0.225, 0.8072], ["Y", 0.5119, 0.6904, 0.7296], ["Y", 0.7956, 0.5143, 0.8061], ["Lu", 0.8914, 0.7375, 0.9061], ["Lu", 0.2841, 0.3795, 0.9004], ["O", 0.1446, 0.1362, 0.4791], ["Y", 0.1905, 0.4733, 0.7112], ["O", 0.4303, 0.7649, 0.9431], ["O", 0.3109, 0.987, 0.7757], ["O", 0.6066, 0.6162, 0.9707], ["Lu", 0.1258, 0.7509, 0.6331], ["O", 0.4762, 0.039, 0.6237], ["O", 0.0415, 0.5483, 0.4913], ["Lu", 0.7325, 0.025, 0.8802], ["O", 0.8353, 0.5658, 0.944], ["O", 0.3513, 0.7075, 0.7723], ["O", 0.9981, 0.4327, 0.6644], ["Lu", 0.9969, 0.7335, 0.5252], ["O", 0.6215, 0.6213, 0.4682], ["O", 0.0856, 0.8369, 0.7757], ["O", 0.1759, 0.5149, 0.7872], ["O", 0.7993, 0.7849, 0.4937], ["Lu", 0.695, 0.7903, 0.812], ["Y", 0.5537, 0.3468, 0.5205], ["Y", 0.1028, 0.6771, 0.8233], ["O", 0.7228, 0.2499, 0.5002], ["O", 0.9409, 0.1503, 0.5298], ["Y", 0.5375, 0.3421, 0.7277], ["O", 0.4135, 0.2002, 0.5074], ["Y", 0.9047, 0.2718, 0.8939], ["O", 0.305, 0.8217, 0.6195], ["O", 0.6214, 0.138, 0.7131], ["O", 0.6446, 0.6239, 0.7757], ["Y", 0.3458, 0.1427, 0.8281], ["O", 0.4112, 0.4578, 0.4829], ["O", 0.7019, 0.9076, 0.666], ["O", 0.798, 0.2268, 0.643], ["O", 0.5316, 0.6545, 0.6591], ["O", 0.1523, 0.6708, 0.6998], ["O", 0.5634, 0.8833, 0.7697], ["Y", 0.8896, 0.2911, 0.7032], ["O", 0.9377, 0.0815, 0.8841], ["Y", 0.8422, 0.873, 0.615], ["O", 0.8284, 0.8653, 0.8578], ["Y", 0.9601, 0.7348, 0.7275], ["O", 0.7322, 0.6337, 0.8611], ["Lu", 0.1037, 0.0431, 0.5487], ["O", 0.7126, 0.2403, 0.8808], ["O", 0.4749, 0.4534, 0.8782], ["Y", 0.2722, 0.0278, 0.6374], ["Y", 0.396, 0.8432, 0.8224], ["O", 0.2978, 0.0021, 0.5567], ["O", 0.8355, 0.8487, 0.7634], ["O", 0.4065, 0.4867, 0.7402], ["O", 0.3896, 0.8684, 0.4735], ["Lu", 0.2428, 0.8254, 0.73], ["Lu", 0.3591, 0.5189, 0.8081], ["O", 0.31, 0.1306, 0.6995], ["Y", 0.7998, 0.0006, 0.5032], ["O", 0.8916, 0.3842, 0.4551], ["Lu", 0.5177, 0.8453, 0.638], ["O", 0.5535, 0.817, 0.8638], ["O", 0.7709, 0.0541, 0.8051], ["Y", 0.3386, 0.8023, 0.549], ["O", 0.4943, 0.2108, 0.7826], ["O", 0.884, 0.3372, 0.8249], ["O", 0.0026, 0.928, 0.495], ["O", 0.5947, 0.2185, 0.574], ["O", 0.1322, 0.1518, 0.6081], ["O", 0.8173, 0.7057, 0.5748], ["Lu", 0.2299, 0.7474, 0.9208], ["O", 0.1094, 0.1231, 0.9715], ["Y", 0.145, 0.0421, 0.9024], ["Y", 0.5608, 0.6345, 0.8996], ["Y", 0.1265, 0.3508, 0.6097], ["O", 0.766, 0.0148, 0.571], ["O", 0.5339, 0.153, 0.9595], ["O", 0.5352, 0.3504, 0.6589]]}, "definitions": "The barrier for holes is the channel's valence edge less the insulator's, and that for electrons is the insulator's conduction edge less the channel's. By our own rule, the glass's valence edge passes over one filled level for every 20 anions, which in oxides usually puts it 0.2 to 0.7 eV under the highest, and with nitrogen can put it further. Its conduction edge passes over up to as many empty levels that are spread over fewer than ten atoms.", "run_times": ["r²SCAN and HSE06 on the channel's crystal in our DFT code (8 atoms): 15 s on 16 vCPUs (AMD EPYC).", "melt, quench and vibrations of the glass with PET-MAD, 6 runs (100 atoms): 1,882 to 2,860 s each on 4 vCPUs (AMD EPYC).", "r²SCAN relaxation of the glass in our DFT code, 6 runs (100 atoms): 301 to 1,227 s each on 16 vCPUs (AMD EPYC, Intel Xeon).", "levels of the glass in our DFT code, once with HSE06 and twice with dielectric-dependent PBE0, 6 runs (100 atoms): 494 to 802 s each on 16 vCPUs (AMD EPYC, Intel Xeon).", "melt and quench of the insulator on the channel with PET-MAD, 10 runs (215 atoms): 1,007 to 3,226 s each on 16 vCPUs (AMD EPYC).", "r²SCAN relaxation of the stack in our DFT code, 10 runs (215 atoms): 233 to 725 s each on 16 vCPUs (AMD EPYC, Intel Xeon)."]}